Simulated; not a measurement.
{"formula": "MgVPd2", "space_group": "P4/mmm", "property": "optical response and colour of a metal", "method": {"name": "r²SCAN", "program": "dft", "known_error": "In our tests on 21 metals, its reflectance near 633 nm missed the measured one by 4 percentage points in the median, but by 19 to 28 in copper, TiN and AuAl₂, and in an earlier test by 38 in VN."}, "notes": ["The spectrum is that of independent particles, without local fields or spin–orbit coupling. The free electrons' damping isn't calculated, but taken as 0.1 eV. The transitions between bands are smeared by 0.1 eV, and their lifetimes, which would smooth peaks and dips, are left out.", "A reflectance is a flat surface's at normal incidence, and the colour is that of its mirror reflection in daylight. They and ε are means over polarisations. The film is free-standing and has that mean ε, and the sunlight is AM1.5G. The sphere is far smaller than the wavelength, and a value for a range is a mean over photon energy.", "These are the figures of the magnetic order that is given, and can change much with that order. The plasma energy and colour can be far off if the moments are false.", "The lowest plasmon is taken as the first energy at which ε₁ rises through zero with an ε₂ under 2, or under 5 if that zero is sharp. The strongest peak of energy loss can lie far higher. Over 8 eV ε₁ often grazes zero, so the plasmon can be many eV wide, and another zero could have counted. Its energy hasn't been tested against measurement.", "The remaining notes are on the crystal's structure and ground state.", "r²SCAN can give a metal moments that are too large, or that the real one lacks, and can choose the wrong order."], "values": {"unscreened_plasma_energy_of_free_electrons_eV": 3.13, "polarisation_of_plasmon_and_onset": "across c", "lowest_plasmon_eV": 9.26, "interband_onset_eV": null, "reflectance_percent": {"450 nm": 58, "550 nm": 62, "633 nm": 64, "650 nm": 65}, "permittivity_at_633_nm": {"ε1": -10, "ε2": 21}, "interband_ε2": {"0.5 eV": 80, "0.75 eV": 58, "1 eV": 52, "1.25 eV": 45, "1.5 eV": 39, "2 eV": 20, "3 eV": 12, "5 eV": 7.2}, "plasmonic_quality_−ε1/ε2_at_633_nm": 0.47, "colour_CIELAB": {"L*": 83, "a*": -1, "b*": 4, "C*": 4}, "sunlight_absorbed_by_an_opaque_piece_percent": 36, "daylight_through_a_10_nm_film_percent": 23, "width_of_hyperbolic_range_eV": null, "absorption_of_a_small_sphere_in_water_um2_per_um3": {"400 to 700 nm": 17, "700 to 1350 nm": 3.5}, "mean_interband_ε2_from_800_to_2500_nm": 53}, "structure": {"cell": {"a": 2.87, "c": 7.357}, "sites": [["Mg", "1a", 0, 0, 0], ["V", "1b", 0, 0, 0.5], ["Pd", "2h", 0.5, 0.5, 0.2535]], "relaxed_in": "r²SCAN", "starting_structure": "a calculated one from the Alexandria database"}, "ground_state": {"method": "r²SCAN", "program": "dft", "energy_above_hull_meV_per_atom": 48, "magnetic_order": "antiferromagnetic"}, "notes_on_the_results": {"notes": ["The free electrons' plasma energy is 3.13 eV (3.3 across c and 2.7 along c). The plasmon is given for light polarised across c, where the crystal conducts best. That polarisation's ε₁ first rises through zero at 0.87 eV, but with an ε₂ of 48 that is too damped to count as a plasmon. The lowest zero that is sharp, or has little loss, is the plasmon at 9.26 eV.", "For light polarised across c, the ε₂ of the transitions between bands is already over 1 at 0.3 eV, the lowest energy that is looked at, so no onset is given. A clear window, in which it stays under 1 just above the plasmon, is looked for only where the plasmon lies under 5 eV.", "At 633 nm, by axis, ε is −6.4 + 19i across c and −17 + 26i along c. Depending on the polarisation, the reflectance runs from 55 to 72%, a contrast of 17 points.", "The absorption of a small sphere of it in water has no strong, clear peak between 0.5 and 5 eV, but rises to 76 μm² per μm³ by 5 eV. The sphere's plasmon needs ε₁ near −3.5 and a small ε₂.", "From 0.3 eV, the lowest energy that is looked at, to 1.21 eV, ε₁ is negative for one polarisation and positive for another, and that is the widest of several such stretches. But to count as hyperbolic it has to be larger in size than ε₂ in both, and no such range is 0.05 eV wide. Within that stretch it comes nearest at 0.35 eV, where ε is −36 + 110i across c and 38 + 111i along c.", "The order of its spins splits polarisations that the structure makes alike, so its contrast between polarisations and any hyperbolic range may owe something to that order, and aren't given as values."]}, "run_times": {"this_property": ["r²SCAN single point with independent-particle optics (8 atoms, 720 k-points, 180-point k-mesh for the optics, 128 bands, k·p interpolation between the k-points, spin-polarised): 1.9 min on 16 vCPUs (Intel Xeon)."]}}